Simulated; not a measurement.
{"formula": "MgCd4O5", "space_group": "I4/mmm", "property": "large polarons", "method": {"name": "r²SCAN, by Fröhlich's model and Feynman's solution of it, from the band masses, the Born charges and the vibrations at Γ", "program": "dft", "known_error": "In our tests on six simple semiconductors and halides, the electrons' coupling lay within 20% of the value that follows from measurements in five (listed by Devreese, arXiv:cond-mat/0004497) and was half of it in CuCl (whose measured phonon we took from memory), and holes, edges of d or f bands and compounds of Pb, Bi or Po weren't tested."}, "notes": ["Masses are in electron masses, at the polar phonons' energy from each band edge, and α is the Fröhlich coupling. The model leaves out short-range forces, which can trap a carrier whatever its α.", "Here k is in the reciprocal vectors of the cell that is given.", "The remaining notes are on the crystal's structure and ground state.", "Another structure of this formula, one from Alexandria in space group I4/m, lies 15 meV per atom below the crystal.", "The gap of an oxide of Zn, Cd, In or tetravalent Sn in r²SCAN is often half the real one."], "caution": "Some of these results are doubtful; see the notes after them.", "structure": {"cell": {"a": 3.281, "c": 23.119}, "sites": [["Mg", "2a", 0, 0, 0], ["Cd", "4e", 0, 0, 0.1977], ["Cd", "4e", 0, 0, 0.4029], ["O", "2b", 0, 0, 0.5], ["O", "4e", 0, 0, 0.0924], ["O", "4e", 0, 0, 0.3008]], "relaxed_in": "r²SCAN", "starting_structure": "a calculated one from the Alexandria database"}, "values": {"electron_frohlich_coupling": null, "electron_polaron_binding_meV": null, "electron_polaron_mass_m_e": null, "hole_frohlich_coupling": null, "hole_polaron_binding_meV": null, "hole_polaron_mass_m_e": null, "mean_longitudinal_polar_phonon_meV": null}, "ground_state": {"method": "r²SCAN", "program": "dft", "energy_above_hull_meV_per_atom": 60, "magnetic_order": "none"}, "notes_on_the_results": {"notes": ["A vibration at Γ is too near zero to tell whether the crystal would distort. It lies at 12i cm⁻¹, and its kinetic energy is 54% O and 45% Mg.", "ε∞ is 5.19. What follows is for the undistorted crystal, and leaves out any vibration that stays imaginary with the long wave's own field. By the others, 1/ε∞ − 1/ε₀, as a mean over directions, is 0.195. The longitudinal polar modes that screen most lie between 11 and 61 meV. One mean stands for them only roughly. Of all this, only ε∞ counts as a value.", "Electrons, at Γ: the conductivity mass is 0.19, and α uses ⟨√m⟩² = 0.19. Summed over the polar modes, α is 1.86, and with a mean phonon of 33 meV the length √(ħ/2mω) is 24.8 Å. The polaron is bound by 63.4 meV, and its mass is 0.26. None of these numbers for the electrons counts as a value, since the crystal may distort.", "Holes, at a point near k = (0.35, 0.11, 0.01): the conductivity mass is 1.0, and α uses ⟨√m⟩² = 1.7. Summed over the polar modes, α is 5.43, and with a mean phonon of 34 meV the length √(ħ/2mω) is 8.2 Å. The polaron is bound by 200 meV, and its mass is 20. With the band's anisotropy, the coupling is taken to add to the polaron's mass as α = 7.37 would in a round band. By direction and band, the masses run from about 0.57 to 26 or more, so one mass stands for them only roughly. The polaron's mass is unsure, since at so strong a coupling it rises steeply with any error in α, and the carrier may trap itself. None of these numbers for the holes counts as a value, since the crystal may distort.", "With so narrow a calculated gap, ε∞ and a light band's mass can be far off, and the polarons' values with them."]}, "run_times": {"this_property": ["r²SCAN DFPT Γ-point phonons, permittivity and Born charges with their ground state (10 atoms, 200 k-points, further k-points of its own for the field's response): 60 s on 16 vCPUs (AMD EPYC).", "r²SCAN single point with band energies, 2 runs (10 atoms, 200 k-points): 8 s (bands at 1 k-point) and 11 s (bands at 49 k-points) on 4 vCPUs (AMD EPYC).", "r²SCAN single point with band energies (10 atoms, 200 k-points, bands at 393 k-points): 11 s on 16 vCPUs (AMD EPYC).", "Together these used 20 vCPU-minutes."]}}